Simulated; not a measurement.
{"fragment": "NH2", "formula": "H2N", "covered_by": "(Cp)*, 2 in the cell, or 1.3 a nm²", "abbreviations": {"Cp": "cyclopentadienyl, C5H5"}, "face": "Rh(111)", "about": "Part of a network of reactions for the thermal atomic layer deposition of Rh on itself. The slab was cut from the crystal at rev-vdW-DF2's lattice (a = 3.811 Å), and is 6.6 Å thick, with its lowest 50% of atoms held. In rev-vdW-DF2's tests of this slab with Cl, CO and an adatom, a finer k-mesh than the energies' moved an energy of adsorption by up to 0.01 eV (0.6%), a wider cell (where the site was the same) by 0.04 eV (2.1%), and more held layers by 0.06 eV (3.0%), where the percentages are of those energies' mean size. The clean slab has no moment in rev-vdW-DF2, but r²SCAN+rVV10 has a magnetic state that is 3 meV an atom lower, which isn't used.", "method": "Plane-wave PAW DFT in our DFT code. rev-vdW-DF2 made the structures and vibrations, from starts that learned potentials proposed, and r²SCAN+rVV10, optB88-vdW and RPBE are single points on those structures. optB88-vdW is close kin to rev-vdW-DF2, so their agreement shows little. RPBE has no dispersion, so it binds large fragments too weakly, to the slab and to each other. A star marks what is adsorbed. Energies are electronic, with no zero-point energy unless they say so. PET-MAD ran with D3 dispersion. The slab is Rh100, with its lowest 50 atoms held, in a cell of 1.57 nm² by 22.5 Å, with a dipole correction. Its k-mesh is 2×2 shifted for structures and 3×3 for energies, which are extrapolated from a Gaussian smearing of 0.2 eV. Each energy had a search for lower electronic states. rev-vdW-DF2's also tested for a magnet, and the other methods have spin only where it found one. In a bond or a structure the slab's atoms are marked (s) and the layer's (l), and z is from the slab's highest atom under the layer alone. Atoms count as bonded within 1.22 times the sum of their covalent radii plus 0.1 Å, and hollows of different stacking aren't told apart. Wavenumbers are with the slab held still, so by the reduced mass the stretch of a bond to one of its atoms is too low, by up to about half where that atom is much the lighter. The layer is held still too, so the stretch of a heavy atom's bond to one of its light atoms can be several times too low. The layer's copies are spectators, and whatever the equation names is added to them. Every structure has that same count, which stay whole on the slab but are arranged anew, and its energy is taken against the layer alone, as its own search arranged it, which needn't be the lowest way. What is added can squeeze the spectators into the rest of a small cell, which can cost more than on a wide face at this coverage. Only a metal atom that is added, bare or in a complex, may bond to spectators, and not if one of its ligands is their like. Any other bond to one counts as another species, and so as another step. Whether such a layer would form, or last at a process's temperature, isn't tested here.", "the_layer_alone_in_rev-vdW-DF2": {"copies_by_their_bonds": {"C to 1 Rh (×5)": 2}}, "known_errors": ["Against 9 binding energies of H, O and small molecules on Ru, Rh and Ir, derived from measurements, the mean absolute error was 0.33 eV (29% of the mean size) in rev-vdW-DF2, 0.49 (43%) in r²SCAN+rVV10, 0.33 (29%) in optB88-vdW and 0.29 (25%) in RPBE. In rev-vdW-DF2, all of them were too strong. RPBE's error is mostly that of NH₃ and two alkanes, which it binds too weakly or not at all. In rev-vdW-DF2, 7 differences between them of over 0.2 eV (0.61 on average) were 25% off, and 100% had the right sign. So rev-vdW-DF2 missed our pass mark (0.2 eV and 25%, with differences under 50% off and 85% right in sign). Trends between faces are barely tested. No measured case had a halogen, a precursor or a large ligand, or was on Mo or a compound.", "That check is of clean faces. Among spectators only two values were checked, water's binding among O on Ru and CO's barrier to burning among O on Rh (with 0.44 of a layer, against the measured 0.5), and the mean absolute error was 0.18 eV (20% of the mean size) in rev-vdW-DF2, 0.33 (37%) in r²SCAN+rVV10, 0.18 (21%) in optB88-vdW and 0.27 (30%) in RPBE. These are too few for a pass.", "A lower arrangement may exist. A fragment that is no step's reactant has seldom had such a start.", "Of 161 random states and tops on covered faces, a search twice as long from another seed found one lower by over 0.1 eV for 29 (18%), by 1.12 eV at most, and only a higher one for 25. It found one for 1 of the 2 that had none.", "In 14 random cases with no spin in the narrower cells, VASP's r²SCAN+rVV10 gave the saddles' heights over their two ends within 0.008 eV of this program's on average (1.0% of their mean size), and 0.04 eV at worst."], "search": "The learned potential PET-MAD relaxed 69 starts, and then 32 changes to the lowest. Some were set aside, as a spectator broke up (1 start); it bonded to a spectator (1 start). Another learned potential relaxed the lowest again. DFT relaxed 4 of the proposed structures.", "reaction": "NH3(g) → NH2* + 0.5 H2(g)", "its_energy_eV": {"covered": {"rev-vdW-DF2": -0.39, "r²SCAN+rVV10": -0.48, "optB88-vdW": -0.4, "RPBE": 0.19, "range": "0.67 eV, 184% of their mean size (0.09 eV without RPBE)", "signs": "differ, but only by RPBE's"}, "clean": {"rev-vdW-DF2": -0.48, "r²SCAN+rVV10": -0.57, "optB88-vdW": -0.48, "RPBE": 0.08}}, "rise_from_the_clean_face_eV": {"rev-vdW-DF2": 0.09, "r²SCAN+rVV10": 0.09, "optB88-vdW": 0.08, "RPBE": 0.12, "range": "0.04 eV, of values near zero (0.01 eV without RPBE)", "signs": "agree"}, "in_rev-vdW-DF2": {"bonded": "N to 2 Rh", "bonded_on_the_clean_face": "N to 2 Rh", "bonds_to_the_slab_Å": {"N1–Rh(s)": [2.07, 2.07]}, "own_bonds_Å": {"N1–H2": 1.02, "N1–H3": 1.02}, "bader_charge_e": -0.26, "bader_charges_e": {"N1": -0.98, "H2": 0.35, "H3": 0.36}, "work_function_eV": {"the_layer_alone": 4.38, "with_it": 4.16}, "wavenumbers_cm-1": "177 319 464 623 653 701 1468 3318 3415", "to_the_nearest_spectators_Å": ["H2–H(l) 2.70", "N1–H(l) 3.81"], "structure_Å": "N1 0.00 0.00 1.52; H2 0.01 -0.83 2.11; H3 0.00 0.84 2.11; Rh(s) -1.33 0.05 -0.07; Rh(s) 1.33 0.03 -0.06; H(l) -0.52 -3.46 2.38; H(l) 3.68 -0.18 2.48"}, "notes": ["Some of the clean face's values are from a cell of another width."], "run_times": ["a search for a fragment's layers with the learned potential PET-MAD (160 atoms): 1,438 s on 16 vCPUs (AMD EPYC).", "anneals by molecular dynamics, and relaxations with a learned potential, and not DFT (120 atoms): 133 s on one shared H100.", "relaxations with a learned potential, and not DFT, 2 runs (120 to 123 atoms): 1 to 2 s each on one shared H100.", "rev-vdW-DF2 relaxation of a slab in our DFT code, 8 runs (120 to 123 atoms): 124 to 214 s each on 16 vCPUs (AMD EPYC, Intel Xeon).", "rev-vdW-DF2 single point on a slab in our DFT code, with a search for lower electronic states, 4 runs (120 to 123 atoms): 63 to 3,073 s each on 16 vCPUs (AMD EPYC, Intel Xeon).", "a search for a fragment's poses with the learned potential PET-MAD (103 atoms): 96 s on 16 vCPUs (AMD EPYC).", "a search for a fragment's poses among spectators with the learned potential PET-MAD (123 atoms): 267 s on 16 vCPUs (AMD EPYC).", "r²SCAN+rVV10 single point on a slab in our DFT code, with a search for lower electronic states, 2 runs (120 to 123 atoms): 392 to 813 s each on 16 vCPUs (AMD EPYC, Intel Xeon).", "optB88-vdW single point on a slab in our DFT code, with a search for lower electronic states, 2 runs (120 to 123 atoms): 117 to 145 s each on 16 vCPUs (AMD EPYC).", "RPBE single point on a slab in our DFT code, with a search for lower electronic states, 2 runs (120 to 123 atoms): 77 to 152 s each on 16 vCPUs (AMD EPYC, Intel Xeon).", "rev-vdW-DF2 force constants of an adsorbate by finite differences in our DFT code (123 atoms): 602 s on 16 vCPUs (AMD EPYC)."]}